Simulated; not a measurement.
{"formula": "Y3Ru2Ir", "space_group": "P4/mmm", "property": "Mössbauer parameters", "of": {"nucleus": "193Ir"}, "method": {"name": "r²SCAN", "program": "dft", "known_error": "These runs use's own PAW data, which differ from the ground state's."}, "notes": ["Spin–orbit coupling is left out, which can move the gradients at and beside Ir. In our tests it moved some heavy elements' by next to nothing, and Bi's in Bi₂Se₃ by over half."], "values": {"sites": {"Ir": {"isomer_shift_mm_per_s": 1.24, "quadrupole_splitting_mm_per_s": -0.94, "Vzz_1e21_V_per_m2": -6.1, "asymmetry": 0, "Vzz_axis": "along c"}}}, "structure": {"cell": {"a": 3.4, "c": 10.178}, "sites": [["Y", "1a", 0, 0, 0], ["Y", "2g", 0, 0, 0.3309], ["Ru", "2h", 0.5, 0.5, 0.1666], ["Ir", "1d", 0.5, 0.5, 0.5]], "relaxed_in": "r²SCAN", "starting_structure": "a calculated one from the Alexandria database"}, "ground_state": {"method": "r²SCAN", "program": "dft", "energy_above_hull_meV_per_atom": 52, "magnetic_order": "none"}, "notes_on_the_results": {"notes": ["The parameters are for atoms at rest. Velocities are for the γ ray of 73 keV. The splitting has the sign of eQVzz, for the ground level's tabulated quadrupole moment Q of +751 mb (Stone, IAEA, INDC(NDS)-0833, 2021).", "At Ir, a coarser mesh of k-points changes the quadrupole splitting by 0.10 mm/s.", "By Löwdin's projections in the DFT code, Ir's d orbitals hold 8.13 electrons, and dxy + dx²−y² − (dxz + dyz)/2 − dz² is −0.01, with z along the axis of Vzz. These counts move charge from anions to cations, so they compare only between sites with like neighbours, and to about 0.03 electron. A positive imbalance makes Vzz more positive, but uneven p orbitals, which aren't counted, often outweigh it.", "The isomer shift is against Ir metal, from the density at the nucleus by a straight line that is fitted to the measured shifts of 7 sites. So few sites make the known error itself unsure, and five of them are complex ions, which we calculated in salts of our own choice."]}, "run_times": {"this_property": ["r²SCAN single point with electric field gradients (6 atoms, 3,380 k-points): 1.9 min on 4 vCPUs (Intel Xeon).", "r²SCAN single point with electric field gradients on a coarser k-mesh as a check (6 atoms, 1,568 k-points): 39 s on 4 vCPUs (Intel Xeon).", "r²SCAN single point (6 atoms, 726 k-points): 14 s on 4 vCPUs (AMD EPYC).", "Together these used 11 vCPU-minutes."]}}